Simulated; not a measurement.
{"formula": "C10H13ClN4O", "space_group": "Cc", "property": "electric field gradients and quadrupole couplings", "method": {"name": "r²SCAN+rVV10", "program": "dft", "known_error": "In our tests on 74 crystals, 83 quadrupole couplings of various elements lay typically 10% from the measured ones, and within 25% four times in five, though small ones can be far off."}, "notes": ["The gradients are for atoms at rest. Vzz is the tensor's principal value of largest size. A coupling is the size of eQVzz/h, for the isotope's tabulated quadrupole moment Q (Stone, IAEA, INDC(NDS)-0833, 2021). A site's number counts its element's sites in the structure's order.", "Our tests had no ²H, and no ¹⁴N in a molecule. Where water or a CH₃, NH₃ or NH₄ group turns, a measured coupling is an average, and can be far smaller.", "The remaining notes are on the crystal's structure and ground state.", "In a crystal of molecules, the gap in r²SCAN+rVV10 was typically 35 to 45% narrower than by G₀W₀ in our tests."], "caution": "Some of these results are doubtful; see the notes after them.", "structure": {"cell": {"a": 14.187, "b": 11.017, "c": 7.368, "beta": 115.93}, "sites": [["C", "4a", 0, 0.0616, 0], ["C", "4a", 0.0266, 0.3266, 0.4078], ["C", "4a", 0.034, 0.3003, 0.6165], ["C", "4a", 0.2538, 0.2104, 0.3109], ["C", "4a", 0.3268, 0.3044, 0.4165], ["C", "4a", 0.3272, 0.4128, 0.3153], ["C", "4a", 0.3339, 0.1649, 0.7615], ["C", "4a", 0.3402, 0.1877, 0.9705], ["C", "4a", 0.4218, 0.2883, 0.6009], ["C", "4a", 0.4421, 0.1399, 0.1362], ["H", "4a", 0.0313, 0.4251, 0.3913], ["H", "4a", 0.0328, 0.2021, 0.6385], ["H", "4a", 0.0809, 0.0587, 0.4148], ["H", "4a", 0.0894, 0.2843, 0.3835], ["H", "4a", 0.1091, 0.3347, 0.7296], ["H", "4a", 0.157, 0.0291, 0.1349], ["H", "4a", 0.1871, 0.24, 0.1705], ["H", "4a", 0.2649, 0.2097, 0.6488], ["H", "4a", 0.2723, 0.1431, 0.9747], ["H", "4a", 0.327, 0.0676, 0.729], ["H", "4a", 0.3336, 0.2855, 0.99], ["H", "4a", 0.4452, 0.0413, 0.1179], ["H", "4a", 0.4456, 0.1561, 0.2855], ["O", "4a", 0.2627, 0.1016, 0.3572], ["N", "4a", 0.0086, 0.1496, 0.1308], ["N", "4a", 0.0871, 0.0061, 0.0174], ["N", "4a", 0.4079, 0.481, 0.3516], ["N", "4a", 0.4264, 0.2121, 0.7461], ["Cl", "4a", 0.2104, 0.4631, 0.1181]], "relaxed_in": "r²SCAN+rVV10", "starting_structure": "a measured one from the Crystallography Open Database"}, "values": {"sites": {"C1": {"Vzz_1e21_V_per_m2": 2.65, "asymmetry": 0.26}, "C2": {"Vzz_1e21_V_per_m2": 3.2, "asymmetry": 0.31}, "C3": {"Vzz_1e21_V_per_m2": 0.64, "asymmetry": 0.93}, "C4": {"Vzz_1e21_V_per_m2": 4.43, "asymmetry": 0.32}, "C5": {"Vzz_1e21_V_per_m2": 0.63, "asymmetry": 0.68}, "C6": {"Vzz_1e21_V_per_m2": -3.55, "asymmetry": 0.08}, "C7": {"Vzz_1e21_V_per_m2": 3.38, "asymmetry": 0.16}, "C8": {"Vzz_1e21_V_per_m2": -0.53, "asymmetry": 0.98}, "C9": {"Vzz_1e21_V_per_m2": 2.69, "asymmetry": 0.46}, "C10": {"Vzz_1e21_V_per_m2": -0.45, "asymmetry": 0.26}, "H1": {"Vzz_1e21_V_per_m2": 2.65, "asymmetry": 0.07, "isotope": "2H", "quadrupole_coupling_size_MHz": 0.183, "highest_NQR_line_MHz": 0.14}, "H2": {"Vzz_1e21_V_per_m2": 2.7, "asymmetry": 0.02, "isotope": "2H", "quadrupole_coupling_size_MHz": 0.187, "highest_NQR_line_MHz": 0.141}, "H3": {"Vzz_1e21_V_per_m2": 3.35, "asymmetry": 0.15, "isotope": "2H", "quadrupole_coupling_size_MHz": 0.231, "highest_NQR_line_MHz": 0.182}, "H4": {"Vzz_1e21_V_per_m2": 2.77, "asymmetry": 0.05, "isotope": "2H", "quadrupole_coupling_size_MHz": 0.191, "highest_NQR_line_MHz": 0.146}, "H5": {"Vzz_1e21_V_per_m2": 2.74, "asymmetry": 0.02, "isotope": "2H", "quadrupole_coupling_size_MHz": 0.189, "highest_NQR_line_MHz": 0.143}, "H6": {"Vzz_1e21_V_per_m2": 2.97, "asymmetry": 0.17, "isotope": "2H", "quadrupole_coupling_size_MHz": 0.205, "highest_NQR_line_MHz": 0.163}, "H7": {"Vzz_1e21_V_per_m2": 2.49, "asymmetry": 0.07, "isotope": "2H", "quadrupole_coupling_size_MHz": 0.172, "highest_NQR_line_MHz": 0.132}, "H8": {"Vzz_1e21_V_per_m2": 2.79, "asymmetry": 0.08, "isotope": "2H", "quadrupole_coupling_size_MHz": 0.193, "highest_NQR_line_MHz": 0.149}, "H9": {"Vzz_1e21_V_per_m2": 2.75, "asymmetry": 0.03, "isotope": "2H", "quadrupole_coupling_size_MHz": 0.19, "highest_NQR_line_MHz": 0.144}, "H10": {"Vzz_1e21_V_per_m2": 2.66, "asymmetry": 0.08, "isotope": "2H", "quadrupole_coupling_size_MHz": 0.184, "highest_NQR_line_MHz": 0.141}, "H11": {"Vzz_1e21_V_per_m2": 2.7, "asymmetry": 0.02, "isotope": "2H", "quadrupole_coupling_size_MHz": 0.187, "highest_NQR_line_MHz": 0.141}, "H12": {"Vzz_1e21_V_per_m2": 2.68, "asymmetry": 0.01, "isotope": "2H", "quadrupole_coupling_size_MHz": 0.185, "highest_NQR_line_MHz": 0.139}, "H13": {"Vzz_1e21_V_per_m2": 2.76, "asymmetry": 0.01, "isotope": "2H", "quadrupole_coupling_size_MHz": 0.191, "highest_NQR_line_MHz": 0.144}, "O": {"Vzz_1e21_V_per_m2": -15.8, "asymmetry": 0.06, "isotope": "17O", "quadrupole_coupling_size_MHz": 9.79, "highest_NQR_line_MHz": 2.94}, "N1": {"Vzz_1e21_V_per_m2": -6.52, "asymmetry": 0.81, "isotope": "14N", "quadrupole_coupling_size_MHz": 3.22, "highest_NQR_line_MHz": 3.07}, "N2": {"Vzz_1e21_V_per_m2": -6.49, "asymmetry": 0.38, "isotope": "14N", "quadrupole_coupling_size_MHz": 3.21, "highest_NQR_line_MHz": 2.71}, "N3": {"Vzz_1e21_V_per_m2": -7.33, "asymmetry": 0.4, "isotope": "14N", "quadrupole_coupling_size_MHz": 3.62, "highest_NQR_line_MHz": 3.08}, "N4": {"Vzz_1e21_V_per_m2": -8.11, "asymmetry": 0.09, "isotope": "14N", "quadrupole_coupling_size_MHz": 4.01, "highest_NQR_line_MHz": 3.1}, "Cl": {"Vzz_1e21_V_per_m2": 33.6, "asymmetry": 0.2, "Vzz_axis": "towards a neighbouring C", "isotope": "35Cl", "quadrupole_coupling_size_MHz": 66.5, "highest_NQR_line_MHz": 33.5}}}, "ground_state": {"method": "r²SCAN+rVV10", "program": "dft", "energy_above_hull_meV_per_atom": 216, "magnetic_order": "none"}, "notes_on_the_results": {"notes": ["By Löwdin's projections, Cl's p orbital along the axis of Vzz holds 1.29 electrons, and the two across it 1.92 each on average. These counts move charge from anions to cations, so they compare only between sites with like neighbours, and to about 0.03 electron. In our tests such counts followed large changes of a gradient, but not always those of about 10%.", "Where the asymmetry is near 1, Vzz's sign and axis say little."]}, "run_times": {"this_property": ["r²SCAN+rVV10 single point with electric field gradients (58 atoms, 75 k-points): 27 s on 16 vCPUs (AMD EPYC).", "r²SCAN+rVV10 single point (58 atoms, 75 k-points): 35 s on 16 vCPUs (AMD EPYC).", "Together these used 17 vCPU-minutes."]}}